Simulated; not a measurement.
{"formula": "Sc6Co2Ir", "space_group": "Immm", "property": "Bader charges", "method": {"name": "r²SCAN, with Bader's analysis of the density", "program": "our DFT code", "known_error": "In our tests on over 100 crystals, our DFT code's and VASP's mean charges of an element differed by 0.01 e in the median, and by about 0.3 e at most, in perchlorates, where our DFT code's match a calculation with all the electrons."}, "notes": ["Sites are numbered by element in the order of the structure's list, and are given only where an element's atoms differ by 0.05 e or more.", "A Bader charge is not an oxidation state: in a salt it's usually smaller, and in an alloy it also counts how the atoms share the space.", "Our own script averages the atoms' charges, and gives any maximum of the density on a bond between two like atoms of a non-metal or metalloid to those atoms.", "The values leave out spin–orbit coupling.", "The remaining notes are on the crystal's structure and ground state.", "r²SCAN puts the magnetic metals Cr, Fe and Co too low in energy beside many of their compounds, so one that has been made can seem unstable, most of all where that element is among its competing phases.", "r²SCAN can give a metal moments that are too large, or that the real one lacks, and can choose the wrong order."], "caution": "Some of these results are doubtful; see the notes after them.", "structure": {"cell": {"a": 8.632, "b": 8.846, "c": 8.808}, "sites": [["Sc", "8l", 0, 0.1966, 0.1724], ["Sc", "8m", 0.3087, 0, 0.2567], ["Sc", "8n", 0.3205, 0.262, 0], ["Co", "4e", 0.1523, 0, 0], ["Co", "4i", 0, 0, 0.3802], ["Ir", "2b", 0, 0.5, 0.5], ["Ir", "2d", 0.5, 0, 0.5]], "relaxed_in": "r²SCAN", "starting_structure": "a calculated one from the Alexandria database"}, "values": {"mean_charges_e": null}, "ground_state": {"method": "r²SCAN", "program": "our DFT code", "energy_above_hull_meV_per_atom": 56, "magnetic_order": "antiferromagnetic"}, "notes_on_the_results": {"notes": ["A run for this analysis departs from the ground state's: a moment differs by 0.40 μB. So one of the two isn't converged, or they are in different states. For that reason its figures, which follow, don't count as the crystal's values.", "Bader charges, in e, as each element's mean: Sc +1.19, Co −1.97 and Ir −3.18.", "Where an element's atoms differ, their charges by site are: Sc1 +1.25, Sc2 +1.04, Sc3 +1.27, Co1 −1.91, Co2 −2.04, Ir1 −3.13 and Ir2 −3.23.", "The atoms' regions have mean volumes, in Å³, of: Sc 14.0, Co 23.7 and Ir 37.0."]}, "run_times": {"this_property": ["Our DFT code, r²SCAN single point with Bader charges (36 atoms, 128 k-points, spin-polarised): 10 min on 16 vCPUs (Intel Xeon)."]}}